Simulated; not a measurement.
{"formula": "BaAg2SiS4", "space_group": "I222", "property": "spin–orbit splittings at the band edges", "method": {"name": "r²SCAN with spin–orbit coupling", "program": "dft", "known_error": "In our tests on 11 semiconductors with no atom heavier than tellurium, r²SCAN's split-off energies were typically 5% under the measured ones (in Carrier and Wei, arXiv:cond-mat/0403409), while its gaps are usually too narrow, and its spin splittings have had only one test against measurement (Sakano et al., arXiv:1205.3005)."}, "notes": ["The bands, and so the gap, were made self-consistent with spin–orbit coupling, with no atom moved.", "Coordinates of k are in the reciprocal axes of the conventional cell.", "The remaining notes are on the crystal's structure and ground state.", "r²SCAN puts Cu's and Ag's filled d levels too high, so such a compound's gap is typically 0.6 to 1.1 eV too narrow, and can close."], "structure": {"cell": {"a": 6.692, "b": 6.915, "c": 8.014}, "sites": [["Ag", "4i", 0, 0, 0.2962], ["Ba", "2b", 0.5, 0, 0], ["Si", "2d", 0, 0.5, 0], ["S", "8k", 0.1831, 0.3179, 0.151]], "relaxed_in": "r²SCAN", "starting_structure": "a calculated one, made by putting other elements into a structure from the Materials Project or the Crystallography Open Database and relaxing it with the learned potential PET-OMat"}, "values": {"r²SCAN_gap_without_the_coupling_eV": 1.37, "r²SCAN_gap_with_the_coupling_eV": 1.37, "valence_top_at": "zone-boundary point k = (0, 0, 1)", "conduction_bottom_at": "Γ", "valence_spin_splitting_meV": 0, "valence_spin_splitting_coefficient_α_eV_Å": "under 0.05", "conduction_spin_splitting_meV": 0, "conduction_spin_splitting_coefficient_α_eV_Å": "under 0.05"}, "measured": ["Measured on Ag2BaSiS4 (tetragonal, I-42m): band gap 2.2 eV.", "Measured on BaAg2SiS4 (I-42m): band gap 2.32 eV (powder, diffuse reflectance)."], "ground_state": {"method": "r²SCAN", "program": "dft", "energy_above_hull_meV_per_atom": 0, "magnetic_order": "none"}, "notes_on_the_results": {"notes": ["Without the coupling, neither edge is a threefold level that lies clear of the other bands, so no split-off energy is given.", "Spins at the valence edge: the band's two branches lie within 1 meV of each other. Near the zone-boundary point k = (0, 0, 1) they have no splitting that is linear in k, or one with a coefficient under 0.05 eV Å.", "Spins at the conduction edge: the band's two branches lie within 1 meV of each other. Near Γ they have no splitting that is linear in k, or one with a coefficient under 0.05 eV Å."]}, "run_times": {"this_property": ["r²SCAN+SOC single point with band energies (8 atoms, 4×4×4 k-mesh, with a search for the band edges over many further k-points): 12 s on 16 vCPUs (AMD EPYC)."]}}